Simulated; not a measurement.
{"formula": "Cs3(BH4)(B12H12)", "space_group": "P23", "property": "orbital make-up of the electronic states", "method": {"name": "r²SCAN, with Löwdin's projections of the states", "program": "our DFT code", "known_error": "In our tests on 61 crystals, our DFT code and VASP agreed within 0.05 eV on a centre and 1 point on a share nine times in ten, but another choice of orbitals often changes a share by 10 to 60% of itself, and typically moves a centre by 0.1 eV, or by 0.3 for an early metal's d and 0.7 for a metal's p."}, "notes": ["Our DFT code projects the states on free atoms' orbitals, made orthogonal by Löwdin's method, and our own script averages over energy, so counts and shares are approximate.", "A shell's centre is the mean energy of the middle 80% of its filled states, over all its element's atoms, and its marks are the means around their 10% and 90% points. Its count includes its share of the bonds, so a formally empty shell has one too.", "Energies are from the valence-band top, and states are counted down to −12 eV, or −17 for Cs 5p and B 2p. A shell may have gaps between its marks, so its centre is a mean and needn't be a level. Weight in a distant band can pull a mark far out, and the centre too.", "The shares of the highest filled and the lowest empty state are means over any states that are degenerate with them. Those within 0.3 eV can differ, since a flatter band nearby can outweigh that state.", "The empty d shell of Cs isn't projected on, so the other atoms' shares take in part of that weight.", "These states are calculated without spin–orbit coupling, which would split Cs 5p.", "The remaining notes are on the crystal's structure and ground state.", "The gap in r²SCAN is typically 20 to 30% too narrow, by our tests."], "caution": "Some of these results are doubtful; see the notes after them.", "structure": {"cell": {"a": 7.804}, "sites": [["Cs", "3c", 0, 0.5, 0.5], ["B", "1b", 0.5, 0.5, 0.5], ["B", "12j", 0, 0.1132, 0.184], ["H", "4e", 0.4089, 0.4089, 0.4089], ["H", "12j", 0, 0.1893, 0.3166]], "relaxed_in": "r²SCAN", "starting_structure": "a calculated one from the Materials Cloud three-dimensional crystals database, as copied in the data set Massive Atomic Diversity"}, "values": {"filled_shells": {"Cs 5p": {"electrons_per_atom": 6.0, "centre_eV": -6.57, "lower_mark_eV": -6.7, "upper_mark_eV": -6.0}, "B 2p": {"electrons_per_atom": 2.5, "centre_eV": -1.88, "lower_mark_eV": -7.2, "upper_mark_eV": 0.0}, "H 1s": {"electrons_per_atom": 1.0, "centre_eV": -2.23, "lower_mark_eV": -5.9, "upper_mark_eV": -0.2}}, "shares_within_0.3_eV_of_the_valence_band_top_percent": {"B 2p": 83, "H 1s": 15, "the rest": 2}, "shares_within_0.3_eV_of_the_conduction_band_bottom_percent": {"H 1s": 9, "B 2p": 6, "the rest": 85}, "shares_of_the_highest_filled_state_percent": {"B 2p": 99, "the rest": 1}, "shares_of_the_lowest_empty_state_percent": {"H 1s": 9, "B 2p": 6, "the rest": 85}}, "ground_state": {"method": "r²SCAN", "program": "our DFT code", "energy_above_hull_meV_per_atom": 33, "magnetic_order": "none"}, "notes_on_the_results": {"notes": ["The highest energy at which Cs 5p holds most of the states is −6.39 eV, and the next band begins 0.40 eV above that.", "The rest of the states lies in shells that aren't named, such as most elements' outer s, or in no orbital, as between the atoms. At the conduction-band bottom it is so large that the named shells are a poor description. Most metals' empty p shells aren't projected on, so their neighbours' counts and shares take in part of that weight."]}, "run_times": {"this_property": ["Our DFT code, r²SCAN single point with density of states (32 atoms, 4×4×4 k-mesh, 7×7×7 k-mesh for the density of states): 29 s on 16 vCPUs (AMD EPYC)."]}}